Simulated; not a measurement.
{"film": "amorphous Ga–Zn oxide (Ga:Zn = 5:1)", "defect": "an oxygen vacancy", "method": "Plane-wave PAW DFT in VASP 6.6.1, with the potentials In_d, Ga_d_GW, Zn, O and H, at 450 eV, in a periodic amorphous cell of about 72 metal atoms, made self-consistent at the one k-point (¼, ¼, ¼). Each run begins with a rough one in PBEsol, which in a charged cell gives a BRMIX warning, as it starts from neutral atoms. Every run is a single point at a structure that r²SCAN relaxed in our DFT code, in a cell that a learned potential had quenched. A defect's structure is a minimum from a search about one site. It needn't be the lowest there, nor its charge the stable one. The cell has one defect for about 100 O, and a uniform background cancels any charge. Its O are matched to the perfect film's by the least movement, which also names any vacant site, and a distance from the defect is from the nearest of that site and its H. r²SCAN and LAK are meta-GGAs, and HSE06 is a screened hybrid. A shift is a core electron's binding energy, as XPS sees it, less its element's mean in the perfect cell. An initial-state shift has no hole, and is that of the depth of r²SCAN's 1s level, for the metals too. A shift with the hole comes from the cost in total energy of taking an electron from one atom's O 1s, In 3d, Ga 2p or Zn 2p shell and out of the cell, while the valence electrons relax, without spin, and the atoms and the other core electrons are held. That cost less the 1s level's depth is set against its mean over eight O, or two atoms of that metal, drawn at random from the perfect cell, and the difference is added to the initial-state shift. A defect's cell is aligned with the perfect one on the levels of the half of the atoms that lie furthest from the defect. The atoms described are any hydroxyl's O, the nearest metal to any H on metal and, where electrons are trapped, the nearby metal or pair of metals whose spheres gain most s electrons in r²SCAN. Beside an H, those must also match the metals that hold the electrons in our DFT code. If that leaves no O or no metal, the most changed one is added, which is that within 4 Å whose 1s level the defect moves most, up or down. In, Ga and Zn count as bonded to O within 2.65, 2.35 and 2.5 Å, and to H within 2.45, 2.2 and 2.25, and H to O within 1.3.", "film's_making": "The film is modelled by 8 cubic, periodic and stoichiometric cells of 174 atoms, with no surface and no hydrogen of their own. A learned potential cooled each from a melt, at 10 K/ps from 1,900 to 700 K, at no pressure. r²SCAN relaxed the cells to zero pressure, though a cube keeps a shear stress of about 1 GPa, and aged them: it put a vacancy (neutral, and +2) or a proton at each O, or a hydride beside each metal atom, relaxed, undid that and relaxed again, and kept any form that was over 0.04 eV lower with no O–O or metal–metal bond. A wider search can still find lower ones. A sputtered or ALD film isn't made so, and its structure may differ.", "known_errors": "An initial-state shift can have the wrong sign beside a defect: in our first 450 or so defects, r²SCAN's hole added 0.4 to 1.0 eV at a hydroxyl, and took 0.3 to 1.0 eV from a metal with trapped electrons, 0.2 ± 0.1 from a hydride's metal and 0.1 ± 0.2 from an O beside a vacancy. Beside a charged defect that was alone, with no free carriers, the shifts would be roughly 0.2 eV higher for each positive charge and lower for each negative one, which can be 100% of them, and that isn't added. The few drawn atoms leave the zero of the shifts with a hole unsure by about 0.04 eV, or 8% of a shift of 0.5 eV. In five defects' cells, a cutoff of 600 eV or four k-points moved r²SCAN's shifts by at most 0.01 eV, or 2% of their mean size. Between gases, such shifts were within about 5% of those of PySCF with all electrons, though each metal had only two or three gases. No larger cell was tried, and no second code has repeated a film.", "lab_check": "Against hydroxyls' measured O 1s shifts in eight crystalline hydroxides and oxyhydroxides, r²SCAN's were 14% (0.16 eV) off on average, mostly too small, which passes our bar of 25%. LAK's and HSE06's were 12% off. In amorphous InGaZnO₄, ZnGa₂O₄ and ZnAl₂O₄, seven separations of O 1s from a metal's line, less the same in that metal's own oxide, were 92% (0.23 eV) off in r²SCAN, which misses that bar, though the sources themselves scatter by 0.1 to 0.3 eV. The shifts of metal–metal bonds in GaSe and InSe had the right sign and were 33% too small, but are too few for a test. No shift at a vacancy or a hydride was checked.", "series": "XPS shifts: oxygen vacancies in amorphous Ga–Zn oxide (Ga:Zn = 5:1)", "cell": {"name": "cell 7, site 171", "atoms_with_no_defect": "Ga60 Zn12 O102", "side_Å": 12.86, "film's_density_g/cm³": 5.2}, "charge": "+2", "metals_about_the_vacant_site_in_the_perfect_film": "Ga2Zn", "atoms_within_4_Å_of_the_defect_or_described_below,_by_their_numbers_in_this_cell,_xyz_in_Å": "the vacant site: 0.00 0.00 0.00; O 97: 0.54 0.55 -1.43; Ga 52: 0.31 -1.35 -1.17; O 145: -1.52 -1.70 -0.44; Zn 65: -1.61 -0.61 1.72; Ga 24: 1.97 1.44 -0.54; O 83: 2.56 -0.13 0.30; O 95: 0.94 -2.84 -0.35; Ga 5: -0.52 0.68 -3.06; O 112: -0.40 2.29 2.24; O 142: -0.84 -2.25 2.17; O 148: -0.15 -1.37 -2.95; O 111: -2.96 0.65 1.50; O 158: -2.33 0.22 -2.52; O 116: 1.73 3.04 0.28; Ga 34: -2.94 -1.19 -1.55; Ga 44: -1.43 -3.25 0.72; Zn 62: 2.97 -0.41 2.23; O 96: -1.25 0.44 3.51; Ga 35: 0.42 1.31 3.62", "atoms": [{"line": "O 1s of atom 97", "is": "the most changed O within 4 Å", "neighbours_(and_how_many_O_each_metal_has)": "Ga at 1.91 Å (4 O), Ga at 1.92 Å (4 O), Ga at 1.95 Å (5 O)", "from_the_defect_Å": 1.63, "in_the_perfect_film": "Ga at 1.89 Å (4 O), Ga at 1.92 Å (5 O), Ga at 1.94 Å (5 O)", "moved_from_there_Å": 1.23, "initial-state_shift_in_r²SCAN_eV": 0.7, "of_which_the_change_from_the_perfect_film_eV": 0.51, "shift_with_the_hole_eV": {"r²SCAN": 0.5, "LAK": 0.53, "HSE06": 0.55}}, {"line": "Zn 2p of atom 65", "is": "the most changed metal within 4 Å", "neighbours": "O at 1.86, 1.87, 2.11 and 2.42 Å; nearest metal Ga at 2.81 Å", "from_the_defect_Å": 2.44, "in_the_perfect_film": "O at 1.93, 1.96, 1.99 and 2.09 Å; nearest metal Ga at 2.84 Å", "moved_from_there_Å": 0.61, "initial-state_shift_in_r²SCAN_eV": 1.06, "of_which_the_change_from_the_perfect_film_eV": 1.05, "shift_with_the_hole_eV": {"r²SCAN": 0.86, "LAK": 0.87, "HSE06": 0.89}}], "other_atoms_within_4_Å": {"columns": "the atom (and its neighbours), its distance from the defect in Å, its initial-state shift in r²SCAN, and the change in that from the perfect film, in eV", "rows": ["Ga 52 (4 O) 1.81 0.68 0.45", "O 145 (Ga3Zn, was Ga3) 2.32 1.04 0.39", "Ga 24 (4 O) 2.50 0.32 0.26", "O 83 (Ga2Zn) 2.58 0.28 0.41", "O 95 (Ga2Zn) 3.01 0.19 0.16", "Ga 5 (5 O) 3.18 0.35 0.06", "O 112 (Ga3) 3.23 -0.14 0.20", "O 142 (Ga2Zn) 3.24 0.01 0.33", "O 148 (Ga3) 3.26 0.02 -0.19", "O 111 (Ga3Zn) 3.38 0.28 0.34", "O 158 (Ga3) 3.44 0.28 -0.02", "O 116 (Ga2Zn) 3.51 -0.21 -0.15", "Ga 34 (4 O) 3.53 0.48 -0.03", "Ga 44 (4 O) 3.62 0.47 0.24", "Zn 62 (4 O) 3.74 -0.09 0.15", "O 96 (Ga3Zn) 3.76 0.03 0.37", "Ga 35 (4 O, was 5 O) 3.87 0.28 0.21"]}, "initial-state_shifts_in_r²SCAN_of_the_cell's_101_O": {"mean_change_from_the_perfect_film_of_the_11_within_4_Å_eV": 0.21, "greatest_eV": {"here": 1.04, "at_the_same_sites_in_the_perfect_film": 0.88}, "number_over_+0.8_eV": {"here": 4, "at_the_same_sites_in_the_perfect_film": 3}}, "rough_addition_to_the_shifts_beside_the_defect_if_it_were_alone,_with_no_background_or_free_carriers,_as_a_point_charge_in_the_film's_calculated_static_permittivity_eV": 0.48, "mean_seconds_for_one_hole_on_16_vCPUs,_with_the_last_two_starting_from_r²SCAN's_orbitals": {"the start in PBEsol": 330, "r²SCAN": 404, "LAK": 376, "HSE06": 2800}, "run_times": ["r²SCAN ground state, with core levels and field gradients, in VASP, 2 runs (173 to 174 atoms): 525 to 826 s each on 16 vCPUs (AMD EPYC).", "single points with a core hole in r²SCAN, then LAK, then HSE06, in VASP, 2 runs (173 atoms): 3,164 to 4,660 s each on 16 vCPUs (AMD EPYC).", "LAK ground state, with core levels and field gradients, in VASP (173 atoms): 747 s on 16 vCPUs (AMD EPYC).", "HSE06 ground state, with core levels and field gradients, in VASP (173 atoms): 3,249 s on 16 vCPUs (Intel Xeon)."]}